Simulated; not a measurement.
{"film": "Cu", "face": "Cu(111)", "precursor": "Cu(hfac)(vtms)", "co_reactants": ["HCOOH"], "abbreviations": {"vtms": "vinyltrimethylsilane, SiC5H12", "Hhfac": "hexafluoroacetylacetone (enol), C5H2O2F6", "hfac": "hexafluoroacetylacetonate, C5HO2F6"}, "about": "A calculated cycle of thermal atomic layer deposition (ALD), in growth on one face of the film itself, so it says nothing of nucleation on another material. Its values are calculated, and use a measurement only where they say so. The precursor and the process may never have been tried, and volatility wasn't calculated. * marks an adsorbed species, (g) a gas and (s) a solid. Formulas show which atoms are joined, and no multiple bonds.", "caveat": "In rev-vdW-DF2's tests of this slab with Cl, CO and an adatom, a finer k-mesh than the energies' moved an energy of adsorption by up to 0.02 eV (1.4%), a wider cell (where the site was the same) by 0.03 eV (2.2%), and more held layers by 0.04 eV (3.0%), where the percentages are of those energies' mean size.", "series": ["Thermal ALD on Cu(111) with HCOOH, in which the metal's precursor changes", "Thermal ALD on Cu(111) from Cu(hfac)(vtms), in which the co-reactant changes", "Thermal ALD from Cu(hfac)(vtms) and HCOOH, in which the film or its face changes"], "method": {"slab": "The slab was cut from the crystal at rev-vdW-DF2's lattice (a = 3.608 Å), and is 6.2 Å thick, with its lowest 50% of atoms held.", "dft": "Plane-wave PAW DFT in our DFT code. Each adsorbed fragment and each step was calculated alone on a slab about 11 to 14 Å wide. Learned potentials proposed poses and paths, and rev-vdW-DF2 gave the structures and the adsorbates' harmonic vibrations. r²SCAN+rVV10, optB88-vdW and RPBE are single points on those. optB88-vdW is close kin to rev-vdW-DF2, so their agreement shows little. RPBE has no dispersion, and can leave a molecule unbound on those structures, which acts as a false barrier to its landing, so its kinetics means little for bulky precursors.", "network": "The steps were listed by rule: the loss of each ligand, the scissions of small fragments, chosen transfers of H and of ligands, and the ways to volatile products. A step outside that list may be faster. A metal complex or silane that any of our cycles doses is taken only in the pose in which it lands, even where a step makes it on the face. Some have a form that is lower by 0.2 to about 2 eV, so such a step can be far too slow. A larger ligand breaks down only by the one or two routes that a rough search with the learned potential PET-MAD found easiest, and takes H in one order. That choice matters: for one Ru precursor, adding other cycles' carbon fragments cut the growth 7 to 600 times, and the precursor's own deposition thousands of times.", "rates": "Harmonic transition-state theory, on the adsorbates' own modes less a saddle's lowest, with those under 50 cm⁻¹ raised to that, and ideal gases with their full entropy. There's no tunnelling, and equivalent paths count once. Diffusion and a molecule's landing in its adsorbed state are assumed to have no barrier. An atom joins or leaves a solid, with no barrier, as a bare adatom. On a flat face a lone one usually lies well above the solid, so the last ligand may leave more easily at a real step or island. A metal atom can also do so with one of the face's O, as at a kink, and in a further run with one halogen. Either can give etching, which may or may not be real. Where DFT's layers of a compound film's own elements, or of Al or Zn, gather into islands, atoms also pass straight between those and the solids, which can speed etching as well as growth, though a step's values are a lone adatom's. Other atoms first have to leave theirs.", "simulation": "Our own mean-field rate equations, with 15 sites a nm² and nothing fitted to measurements, ran from the clean face for up to 100 cycles. Residues can go on building up for thousands, so even a growth that isn't marked as still changing may later fall, or stop. By-products never return, one with a metal, Si or B but no C or H leaves no faster than its vapour pressure in that functional allows (where it isn't also a reactant, and the calculated solids and 100 Pa of O2 can make it up; RPBE's is often many powers of ten above the others', and can give false etching), and the face keeps its structure. In a cycle, residues stay on top and block the face, and a solid that their chemical potentials favour is only noted. The precursor was also run by itself, on the steps that all its cycles on this face share, and once more with its metal's carbides, nitrides, oxides and phosphides free to grow and one atomic layer of the film within reach. Any carbon of its own can also become graphite, with no barrier, in a third such run, and in no other. In those three its own O, and its N except on a nitride, are crowded as its other fragments are. No other solid has a surface of its own, so the model can miss the growth of an oxide that ends a real window. The cycles ended sooner only where they repeated exactly, or were very slow to integrate. Any others are marked as still changing if their deposit varied by over 5% plus 0.005 atoms a nm² in the last 30, unless they swing. A swing's mean can depend on the time steps. Bare foreign adatoms that are under 1e-20 a site name no solid, unless the face also holds islands of them, or bare carbon chains.", "crowding": "A fragment's binding weakens as in DFT's layers of it, or of one with the same two or more atoms other than H, and steeply beyond the densest, which a small cell can make too sharp for a large ligand. Any other, and NH3, is raised by the layer's spreading pressure times its van der Waals footprint, and if it's volatile by at most its binding. Any attraction in DFT's layers is left out, unless single atoms gather into islands. A gas with a calculated vapour pressure counts as volatile above 1e-4 Pa, a sharp switch that can itself start or stop the growth. Only this cycle's own layers lend their curves, so another cycle on this face may crowd the same fragment differently. A molecule that may lie on top of the layer takes almost no room, so one that evaporates slowly can pile up past a layer. A metal complex's saddle is raised as its reactants are, and any other by the mean of its two sides. There are no hydrogen bonds between unlike species, so NH3 and H2O are hindered too much. In 5678 of our rev-vdW-DF2 calculations of a fragment or a saddle in a layer of another, made after this rule was chosen, the mean rise was 0.52 eV, and 0.80 eV by this rule, whose mean error was 0.50 eV (77% of the rises' mean size). 40% of those layers were of O, CO, Cl or F, and 75% on pure metals. A full layer can jam, since a step's products need their whole size in it, which can give a false lack of growth. Growth can be very sensitive to those sizes: making one residue 7% smaller cut one cycle's a hundredfold, and giving fragments that differ only in H their own sizes, in place of one, moved some onsets by over 200 K, in several functionals alike. The model also assumes that H crowds only H, that bare metal atoms crowd only each other, that a co-reactant's own O, N, halogen, Si, B, Al or Zn species crowd only each other (but for O beside a halide or oxide precursor), and that all the rest crowd each other. In DFT's layers those groups do crowd each other. The assumption stands in for a real layer's defects and for reactions on top of it, so the groups' amounts can add up to more than a real face holds. One further run has a single group. Where a layer was calculated in two cells, and its lone fragment binds more strongly in the wider one than in the narrower, that gain is left out, as is any smaller repulsion."}, "checks_against_measurements": ["This model missed our pass mark against published processes (70% of each outcome right, and temperatures within 50 K, better than guessing their median and 75% in order). So did an earlier version, whose cases guided its changes. It ran at its own doses, on flat faces, and is fitted to no case, but wasn't built blind to any. Growth counted, self-limited or not, at any temperature that the paper tried, unless one foreign solid stayed favoured. The figures are rev-vdW-DF2's. Its new cases are too few for a pass. Of 6 processes that grew the metal, it grew it in 3, but all of those are just old cases with one more dose. In 6 that grew an oxide or a nitride, it grew no metal, but nothing else either. For 7 precursors, its temperatures of decomposition were a mean 219 K from the published ones (42% of the absolute temperature; +162 K with its sign), or 120 K (23%; +40 K) if their carbon can become graphite, against 85 K for guessing their median. Many of the published ones are only upper bounds, and one is disputed. On the old cases, which are no test of the changes, it grew the metal in 19 of the 24 that did (RPBE in 4, and rev-vdW-DF2 in 2 if every adsorbate crowds every other), and wrongly in 3 of the 11 that didn't. It was off by 78 K (16%; +58 K) in 18 lowest reported temperatures of growth, against 47 K for guessing, and by 267 K (50%; +255 K) in 8 of decomposition, or 126 K (24%; +37 K) with graphite, against 86 K. Most of the processes that grew the metal burn the ligands of Ru, Rh or Ir, and none confirms the model's growth from a chloride, or of a silicide or an aluminide.", "The model also missed our pass mark on published processes for Co, Cu, Ni, Pt, W and four nitrides, with no silicide or aluminide among them. They were listed beforehand, but the model was then changed after runs on closely related cycles, and a few weren't calculated. In rev-vdW-DF2 it grew the metal in 13 of 15 that did (7 if every adsorbate crowds every other, and 4 in RPBE), though two of those were only a Cu precursor's own decomposition. The count stayed at 13 until more of nitrogen's steps were added, which made it 14, but that came after these results had been seen, so the gain is no test. It grew the metal in just 2 of 12 more that had been set aside as poorer tests. It grew a conducting nitride in 2 of 10 that did, and only from 450 °C. Of 28 that gave an oxide, another nitride or nothing, it wrongly grew the conductor in 11 (4 with that crowding), and nothing in 14. With O₂ or O₃ as the only co-reactant, all 12 processes of Co, Cu, Ni and W really gave oxides, but it gave the metal in 7. It was off by a mean 122 K (23% of the absolute temperature; +89 K with its sign) in 11 lowest reported temperatures of growth, most of all on the nitrides, against 79 K for guessing their median. In 11 temperatures of decomposition, many only bounds and none on Cu or Ni, it was off by 264 K (51%; +264 K), or 135 K (26%; +84 K) with graphite, against 66 K.", "Against the tabulated enthalpies of 26 whole reactions of 12 precursors (halides, carbonyls and RuO₄), for each molecule of precursor, the mean absolute error was 1.57 eV (47% of the mean size) in rev-vdW-DF2, 1.59 (47%) in r²SCAN+rVV10, 1.94 (57%) in optB88-vdW and 1.76 (52%) in RPBE. Every one was too far uphill in every method, so the methods' spread doesn't show this error. VASP repeated three of them in all but RPBE, and was a further 0.05 to 0.36 eV uphill (2% to 13% of the error). In rev-vdW-DF2, 93 differences between them of over 0.3 eV (5.1 on average) were 15% off, and 95% had the right sign. So rev-vdW-DF2 missed our pass mark (0.5 eV and 15%). For 3 that burn two precursors' ligands, the mean absolute error was 5.53 eV (8.9% of the mean size) in rev-vdW-DF2, 4.46 (7.1%) in r²SCAN+rVV10, 5.67 (9.1%) in optB88-vdW and 4.88 (7.8%) in RPBE. So rev-vdW-DF2 missed our pass mark (the same).", "Against 15 barriers of small molecules on Ru, Rh, Ir and NiAl, derived from measurements (three are those of functionals that match molecular beams, one of them RPBE), the mean absolute error was 0.41 eV (46% of the mean size) in rev-vdW-DF2, 0.50 (55%) in r²SCAN+rVV10, 0.35 (39%) in optB88-vdW and 0.16 (18%) in RPBE. On average rev-vdW-DF2 put the 7 from the gas 0.56 eV (77%) too low, the 5 splittings on the surface 0.29 eV (31%) too low and the 3 recombinations 0.28 eV (22%) too high. In rev-vdW-DF2, 29 differences between them of over 0.2 eV (0.87 on average) were 58% off, and 86% had the right sign. So rev-vdW-DF2 missed our pass mark (0.2 eV and 25%, with differences under 50% off and 85% right in sign). RPBE met it. Trends between faces are barely tested. No measured case had a halogen, a precursor or a large ligand, or was on Mo or a silicide.", "Against 9 binding energies of H, O and small molecules on Ru, Rh and Ir, derived from measurements, the mean absolute error was 0.33 eV (29% of the mean size) in rev-vdW-DF2, 0.49 (43%) in r²SCAN+rVV10, 0.33 (29%) in optB88-vdW and 0.29 (25%) in RPBE. In rev-vdW-DF2, all of them were too strong. RPBE's error is mostly that of NH₃ and two alkanes, which it binds too weakly or not at all. So rev-vdW-DF2 missed our pass mark (0.2 eV and 25%, with differences under 50% off and 85% right in sign). Trends between faces are barely tested. No measured case had a halogen, a precursor or a large ligand, or was on Mo or a compound."], "this_network": {"fragments": 84, "steps": {"with a saddle": 119, "with no saddle on their lowest proposed path": 1, "with an estimated top": 3, "dropped, since a fragment of theirs falls apart by itself": 1}, "layers": 15}, "how_steps_are_given": "All are for the bare face, and count from reactants that lie apart, so crowding changes them. A rate is the constant times each reactant's coverage, and a landing's is for one site at its dose's pressure. The lists of fastest steps rank only scissions, chosen transfers and desorption, and not additions or most other reverse steps, which may be faster.", "cycle": {"simulation": "rev-vdW-DF2's at 250 °C", "outcome": "self-limited growth", "route": "One closed route along that cycle's net flows, for one unit of Cu. Others run beside it, so its net reaction needn't be the balance.", "net": {"reaction": "Cu(hfac)(vtms)(g) + 1/2 HCOOH(g) → Cu(s) + Hhfac(g) + vtms(g) + 1/2 CO2(g)", "electronic energy, and free energy at 200, 300 and 400 °C with each gas at 1 bar, in eV": {"rev-vdW-DF2": [-0.02, -0.89, -1.06, -1.23], "r²SCAN+rVV10": [0.04, -0.83, -1.0, -1.17], "optB88-vdW": [0.06, -0.81, -0.98, -1.15], "RPBE": [-0.17, -1.04, -1.21, -1.38]}, "by_other_methods": {"about": "Enthalpy at 298 K, partly from measurement. The gases and the solid's free atoms are in each method, in Gaussians, with rev-vdW-DF2's vibrations. It has no spin–orbit coupling, whose lowering of a heavy atom would put deposition further downhill. No rate or simulation uses it. Against the tabulated enthalpies of 12 reductions of gaseous halides and oxides by H₂, the mean absolute error was 0.46 eV (20% of the mean size) in ωB97M-V, 0.55 (23%) in ωB97M(2) and 0.35 (15%) in CCSD(T). So ωB97M-V missed our pass mark (0.5 eV and 15%). On the 26 reactions by which the slabs' methods were checked, the mean absolute error was 0.72 eV (21% of the mean size) in ωB97M-V, 0.85 (25%) in ωB97M(2) and 0.32 (9.4%) in CCSD(T). On the 3 that burn ligands, the mean absolute error was 1.68 eV (2.7% of the mean size) in ωB97M-V, 1.68 (2.7%) in ωB97M(2) and 0.32 (2.1%) in CCSD(T) (on the 1 that gave a value). No scored case had Rh or Ir.", "enthalpy_at_25_°C_eV": {"CCSD(T)": 0.36, "ωB97M-V": -0.06, "ωB97M(2)": 0.31}}}, "doses": [{"dose": "Cu(hfac)(vtms)", "sum": "Cu(hfac)(vtms)(g) → Cu(s) + 1/2 Hhfac(g) + 1/2 CF3C(O)CC(CF3)O* + vtms(g)", "steps": [{"step": "Cu(hfac)(vtms)(g) → Cu(hfac)(vtms)*", "rev-vdW-DF2": [-1.21, 0.0, 3.6, 3.6, 3.5], "r²SCAN+rVV10": [-1.69, 0.0, 3.6, 3.6, 3.5], "optB88-vdW": [-1.57, 0.0, 3.6, 3.6, 3.5], "RPBE": [0.81, 0.81, -10.1, -8.4, -7.2]}, {"step": "Cu(hfac)(vtms)* → Cu(vtms)* + hfac*", "rev-vdW-DF2": [0.3, 0.3, 10.7, 11.3, 11.7], "r²SCAN+rVV10": [0.18, 0.18, 11.9, 12.1, 12.2], "optB88-vdW": [0.41, 0.41, 9.4, 10.3, 10.9], "RPBE": [0.07, 0.07, 12.7, 12.7, 12.8], "bonds_at_the_saddle": "Cu–O 2.42 Å", "log10_prefactor": 13.9}, {"step": "hfac* → CF3C(O)CC(CF3)O* + H*", "times": "1/2", "rev-vdW-DF2": [0.37, 1.15, 1.7, 3.6, 4.9], "r²SCAN+rVV10": [0.22, 1.15, 1.8, 3.6, 4.9], "optB88-vdW": [0.46, 1.26, 0.6, 2.6, 4.1], "RPBE": [0.62, 1.3, 0.2, 2.3, 3.8], "bonds_at_the_saddle": "C–H 1.70 Å", "log10_prefactor": 13.7}, {"step": "hfac* + H* → Hhfac*", "times": "1/2", "rev-vdW-DF2": [0.1, 0.88, 4.4, 6.0, 7.1], "r²SCAN+rVV10": [0.54, 1.17, 1.4, 3.5, 5.0], "optB88-vdW": [0.1, 0.91, 4.1, 5.8, 6.9], "RPBE": [-0.38, 0.68, 6.5, 7.8, 8.6], "bonds_at_the_saddle": "O–H 1.37 Å", "log10_prefactor": 13.7}, {"step": "Hhfac* → Hhfac(g)", "times": "1/2", "rev-vdW-DF2": [0.47, 0.47, 12.9, 13.1, 13.1], "r²SCAN+rVV10": [0.67, 0.67, 10.7, 11.8, 12.5], "optB88-vdW": [0.66, 0.66, 10.8, 11.9, 12.6], "RPBE": [-0.35, 0.0, 13.0, 13.1, 13.1], "log10_prefactor": 17.2}, {"step": "Cu(vtms)* → Cu* + vtms*", "note": "Its top is the highest of several saddles.", "rev-vdW-DF2": [0.73, 0.81, 4.4, 5.9, 7.0], "r²SCAN+rVV10": [0.72, 0.84, 4.2, 5.7, 6.8], "optB88-vdW": [0.73, 0.79, 4.7, 6.2, 7.2], "RPBE": [1.13, 1.13, 0.9, 3.1, 4.6], "bonds_at_the_saddle": "Cu–C 3.09 Å", "log10_prefactor": 13.1}, {"step": "vtms* → vtms(g)", "rev-vdW-DF2": [0.59, 0.59, 11.5, 12.5, 13.1], "r²SCAN+rVV10": [0.9, 0.9, 8.2, 9.7, 10.8], "optB88-vdW": [0.66, 0.66, 10.7, 11.8, 12.6], "RPBE": [-0.61, 0.0, 13.0, 13.1, 13.1], "log10_prefactor": 17.7}, {"step": "Cu* → Cu(s)", "reaction_energy_eV": {"rev-vdW-DF2": -0.81, "r²SCAN+rVV10": -0.97, "optB88-vdW": -0.76, "RPBE": -0.7}}]}, {"dose": "HCOOH", "sum": "1/2 CF3C(O)CC(CF3)O* + 1/2 HCOOH(g) → 1/2 Hhfac(g) + 1/2 CO2(g)", "steps": [{"step": "HCOOH(g) → HCOOH*", "times": "1/2", "rev-vdW-DF2": [-0.42, 0.0, 5.1, 5.0, 5.0], "r²SCAN+rVV10": [-0.62, 0.0, 5.1, 5.0, 5.0], "optB88-vdW": [-0.47, 0.0, 5.1, 5.0, 5.0], "RPBE": [0.11, 0.11, 0.5, 0.9, 1.2]}, {"step": "Hhfac* → Hhfac(g)", "times": "1/2", "values": "as above"}, {"step": "hfac* + HCOOH* → Hhfac* + HCOO*", "times": "1/2", "rev-vdW-DF2": [-0.26, 0.04, 11.9, 11.7, 11.6], "r²SCAN+rVV10": [-0.07, 0.0, 12.8, 12.8, 12.8], "optB88-vdW": [-0.28, 0.08, 11.5, 11.4, 11.3], "RPBE": [-0.54, 0.99, 1.8, 3.4, 4.5], "bonds_at_the_saddle": "O–H 1.24 Å, O–H 1.18 Å", "log10_prefactor": 12.1}, {"step": "HCOO* → CO2* + H*", "times": "1/2", "rev-vdW-DF2": [0.26, 1.09, 3.5, 5.3, 6.6], "r²SCAN+rVV10": [0.37, 1.17, 2.7, 4.6, 6.0], "optB88-vdW": [0.3, 1.14, 3.0, 4.9, 6.2], "RPBE": [-0.15, 0.97, 4.9, 6.4, 7.6], "bonds_at_the_saddle": "C–H 1.47 Å", "log10_prefactor": 15.0}, {"step": "CF3C(O)CC(CF3)O* + H* → hfac*", "times": "1/2", "rev-vdW-DF2": [-0.37, 0.78, 5.2, 6.7, 7.7], "r²SCAN+rVV10": [-0.22, 0.93, 3.7, 5.3, 6.5], "optB88-vdW": [-0.46, 0.8, 5.0, 6.5, 7.5], "RPBE": [-0.62, 0.67, 6.3, 7.6, 8.4], "bonds_at_the_saddle": "C–H 1.70 Å", "log10_prefactor": 13.5}, {"step": "CO2* → CO2(g)", "times": "1/2", "rev-vdW-DF2": [0.14, 0.14, 12.6, 12.7, 12.8], "r²SCAN+rVV10": [0.21, 0.21, 11.9, 12.1, 12.2], "optB88-vdW": [0.19, 0.19, 12.1, 12.3, 12.4], "RPBE": [-0.08, 0.0, 13.0, 13.1, 13.1], "log10_prefactor": 14.0}]}]}, "competing_reactions": {"fastest_steps_of_each_reactant_and_ligand": {"Cu(hfac)(vtms)*": [{"step": "Cu(hfac)(vtms)* → Cu(vtms)* + hfac*", "values": "as above"}, {"step": "Cu(hfac)(vtms)* → Cu(hfac)(vtms)(g)", "rev-vdW-DF2": [1.21, 1.21, 5.1, 7.3, 8.7], "r²SCAN+rVV10": [1.69, 1.69, 0.1, 3.1, 5.2], "optB88-vdW": [1.57, 1.57, 1.3, 4.1, 6.0], "RPBE": [-0.81, 0.0, 13.0, 13.1, 13.1], "log10_prefactor": 17.9}, {"step": "Cu(hfac)(vtms)* + H* → Cu(vtms)* + Hhfac*", "note": "Its top is the highest of several saddles.", "rev-vdW-DF2": [0.4, 0.88, 4.7, 6.2, 7.3], "r²SCAN+rVV10": [0.72, 1.07, 2.7, 4.6, 5.9], "optB88-vdW": [0.51, 0.93, 4.1, 5.7, 6.9], "RPBE": [-0.31, 0.8, 5.5, 6.9, 7.9], "bonds_at_the_saddle": "Cu–O 2.01 Å, O–H 1.31 Å", "log10_prefactor": 14.0}], "HCOOH*": [{"step": "HCOOH* → HCOOH(g)", "rev-vdW-DF2": [0.42, 0.42, 11.9, 12.5, 12.9], "r²SCAN+rVV10": [0.62, 0.62, 9.8, 10.8, 11.5], "optB88-vdW": [0.47, 0.47, 11.4, 12.1, 12.6], "RPBE": [-0.11, 0.0, 13.0, 13.1, 13.1], "log10_prefactor": 16.2}, {"step": "hfac* + HCOOH* → Hhfac* + HCOO*", "values": "as above"}, {"step": "HCOOH* → HCOO* + H*", "rev-vdW-DF2": [-0.37, 0.62, 8.1, 9.0, 9.6], "r²SCAN+rVV10": [-0.61, 0.58, 8.5, 9.3, 9.8], "optB88-vdW": [-0.38, 0.63, 8.0, 8.9, 9.5], "RPBE": [-0.16, 0.73, 6.9, 8.0, 8.7], "bonds_at_the_saddle": "O–H 1.53 Å", "log10_prefactor": 14.4}], "vtms*": [{"step": "vtms* → vtms(g)", "values": "as above"}, {"step": "vtms* → Si(CH3)3* + CH2CH*", "rev-vdW-DF2": [0.44, 0.88, 2.6, 4.2, 5.4], "r²SCAN+rVV10": [0.26, 0.8, 3.5, 5.0, 6.0], "optB88-vdW": [0.54, 0.97, 1.7, 3.5, 4.7], "RPBE": [0.67, 1.17, -0.5, 1.6, 3.2], "bonds_at_the_saddle": "C–Si 2.49 Å", "log10_prefactor": 12.0}, {"step": "vtms* → Si(CH3)2(CHCH2)* + CH3*", "rev-vdW-DF2": [0.35, 1.42, -2.9, -0.3, 1.5], "r²SCAN+rVV10": [0.13, 1.32, -1.9, 0.6, 2.3], "optB88-vdW": [0.47, 1.54, -4.2, -1.4, 0.6], "RPBE": [0.72, 1.84, -7.4, -4.0, -1.7], "bonds_at_the_saddle": "Si–C 2.25 Å", "log10_prefactor": 12.2}], "hfac*": [{"step": "hfac* + HCOOH* → Hhfac* + HCOO*", "values": "as above"}, {"step": "hfac* → CF2C(O)CHC(CF3)O* + F*", "rev-vdW-DF2": [0.14, 0.92, 3.3, 4.9, 6.0], "r²SCAN+rVV10": [-0.16, 0.85, 4.0, 5.5, 6.5], "optB88-vdW": [0.12, 0.87, 3.8, 5.3, 6.4], "RPBE": [0.69, 1.33, -1.2, 1.2, 2.9], "bonds_at_the_saddle": "C–F 1.93 Å", "log10_prefactor": 13.0}, {"step": "hfac* → CF3C(O)CC(CF3)O* + H*", "values": "as above"}]}, "the_precursor_alone": {"gases_given_off_less_taken_up_per_nm2": {"Cu(hfac)(vtms)(g)": -3.3, "vtms(g)": 3.3, "HF(g)": 2.0, "Cu(hfac)2(g)": 0.3, "C2H2(g)": 0.24, "Hhfac(g)": 0.067, "H2(g)": 0.0099}, "left_on_each_nm2": {"CF3C(O)CC(CF3)O*": 2.1, "F*": 1.2, "CCO*": 1.1}, "one_of_its_routes": "Cu(hfac)(vtms)(g) → 1/2 Cu(s) + 1/2 Cu(hfac)2(g) + vtms(g)", "steps": [{"step": "Cu(hfac)(vtms)(g) → Cu(hfac)(vtms)*", "values": "as above"}, {"step": "Cu(hfac)(vtms)* → Cu(vtms)* + hfac*", "values": "as above"}, {"step": "Cu(vtms)* → Cu* + vtms*", "values": "as above"}, {"step": "Cu* + hfac* → Cu(hfac)*", "times": "1/2", "rev-vdW-DF2": [-0.62, 0.06, 11.7, 11.8, 11.9], "r²SCAN+rVV10": [-0.56, 0.12, 11.2, 11.4, 11.5], "optB88-vdW": [-0.59, 0.04, 12.0, 12.1, 12.1], "RPBE": [-1.07, 0.0, 12.4, 12.4, 12.4], "bonds_at_the_saddle": "Cu–O 3.89 Å", "log10_prefactor": 12.4}, {"step": "Cu(hfac)* + hfac* → Cu(hfac)2*", "times": "1/2", "rev-vdW-DF2": [-0.04, 0.06, 11.8, 11.9, 12.0], "r²SCAN+rVV10": [0.01, 0.12, 11.1, 11.3, 11.5], "optB88-vdW": [-0.16, 0.0, 13.0, 12.9, 12.8], "RPBE": [0.17, 0.21, 10.1, 10.5, 10.8], "bonds_at_the_saddle": "Cu–O 2.46 Å", "log10_prefactor": 12.4}, {"step": "Cu(hfac)2* → Cu(hfac)2(g)", "times": "1/2", "rev-vdW-DF2": [1.65, 1.65, 0.3, 3.3, 5.3], "r²SCAN+rVV10": [2.08, 2.08, -4.2, -0.5, 2.1], "optB88-vdW": [2.04, 2.04, -3.8, -0.1, 2.4], "RPBE": [-0.42, 0.0, 13.0, 13.1, 13.1], "log10_prefactor": 17.8}, {"step": "vtms* → vtms(g)", "values": "as above"}, {"step": "Cu* → Cu(s)", "times": "1/2", "values": "as above"}]}, "by_thermodynamics": {"Cu(hfac)(vtms)": {"reaction": "Cu(hfac)(vtms)(g) → SiO2(s) + Cu(s) + 33/4 C(s) + 7/4 CH4(g) + 6 HF(g)", "electronic energy, and free energy at 200, 300 and 400 °C with each gas at 1 bar, in eV": {"rev-vdW-DF2": [-8.85, -13.02, -13.82, -14.61], "r²SCAN+rVV10": [-8.83, -13.0, -13.8, -14.59], "optB88-vdW": [-8.92, -13.08, -13.89, -14.68], "RPBE": [-7.66, -11.83, -12.64, -13.43]}}, "HCOOH": {"reaction": "HCOOH(g) → 3/4 CO2(g) + 1/4 CH4(g) + 1/2 H2O(g)", "electronic energy, and free energy at 200, 300 and 400 °C with each gas at 1 bar, in eV": {"rev-vdW-DF2": [-0.48, -0.78, -0.84, -0.9], "r²SCAN+rVV10": [-0.51, -0.81, -0.87, -0.93], "optB88-vdW": [-0.5, -0.8, -0.86, -0.92], "RPBE": [-0.62, -0.92, -0.98, -1.04]}}}, "decomposition_in_the_gas": {"method": "Single points in Gaussian bases in our DFT code, on PBE0-D3(BJ) structures, for the single steps that a search with the learned potential OrbMol-v2 found likeliest. Saddles have transition-state theory's rates, and bonds that break without one a ceiling, from rejoining at every collision. Surfaces, chains and routes of several steps aren't counted, and can be far faster. Against 5 measured rates of silanes' and aluminium alkyls' eliminations at high pressure, the rates were off by a mean factor of 18.1 in ωB97M-V, 19.8 in PBE0-D3(BJ) and 86.0 in r²SCAN-D4. So ωB97M-V missed our pass mark (tenfold, with differences under 50% off and 85% right in sign). No transition metal's rate was checked, nor the slowing at low pressure. These rates aren't in the simulation.", "Cu(hfac)(vtms)": {"fastest_at_400_°C": "Cu(hfac)(vtms) → Cu(hfac) + vtms", "log10 of a ceiling on the calculated channels' forward rate per second at 200, 300 and 400 °C": {"ωB97M-V": [1.1, 4.4, 6.4], "PBE0-D3(BJ)": [-0.4, 3.1, 5.6], "r²SCAN-D4": [-4.1, 0.1, 3.0], "ωB97M(2)": [-2.0, 1.8, 4.5], "CCSD(T)": [-1.2, 2.4, 5.0]}}, "HCOOH": {"fastest_at_400_°C": "HCOOH → H2O + CO", "log10 of the calculated channels' forward rate per second at 200, 300 and 400 °C": {"ωB97M-V": [-18.4, -13.1, -9.4], "PBE0-D3(BJ)": [-18.0, -12.8, -9.1], "r²SCAN-D4": [-16.7, -11.7, -8.2], "ωB97M(2)": [-18.3, -13.0, -9.3], "CCSD(T)": [-18.4, -13.1, -9.3]}}}}, "simulated_growth": {"RPBE": {"at_400_°C_where_the_cycles_give_no_growth": {"left_on_each_nm2": {}}}}, "one_simulated_cycle": {"about": "Only the largest amounts are given.", "doses": [{"dose": "Cu(hfac)(vtms)", "gases_given_off_less_taken_up": {"Cu(hfac)(vtms)(g)": -4.3, "vtms(g)": 4.3, "Hhfac(g)": 1.1, "HF(g)": 0.73, "Cu(hfac)2(g)": 0.5, "C2H2(g)": 0.13, "C2H4(g)": 0.023}, "left_after_its_purge": {"F*": 1.1, "CCO*": 0.62}}, {"dose": "HCOOH", "gases_given_off_less_taken_up": {"HCOOH(g)": -3800, "CO2(g)": 3800, "H2(g)": 3800, "HF(g)": 1.1, "CH3CHO(g)": 0.41, "CH2CO(g)": 0.21}, "left_after_its_purge": {}}]}}